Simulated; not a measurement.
{"formula": "Ag2HgGeTe4", "space_group": "I-42m", "property": "electron–phonon coupling and superconductivity", "method": {"name": "An attempt at harmonic phonons and their coupling to the electrons by linear response in PBEsol, with spin–orbit coupling, and then at the isotropic Eliashberg equations, with an assumed μ* of 0.13, the conventional value (arXiv:cond-mat/9604124), which we take at the phonons' root mean square energy", "program": "dft"}, "notes": ["The second relaxation and the linear response have no dispersion forces.", "The second relaxation has no spin–orbit coupling.", "It's in PBEsol since we don't run r²SCAN's linear response with spin–orbit coupling.", "The remaining notes are on the crystal's structure and ground state.", "r²SCAN+rVV10 puts Cu's and Ag's filled d levels too high, so such a compound's gap is typically 0.6 to 1.1 eV too narrow, and can close."], "caution": "Some of these results are doubtful; see the notes after them.", "values": {"electron_phonon_coupling_lambda": null, "superconducting_temperature_K": null}, "structure": {"cell": {"a": 6.333, "c": 12.622}, "sites": [["Ag", "4d", 0, 0.5, 0.25], ["Hg", "2a", 0, 0, 0], ["Ge", "2b", 0, 0, 0.5], ["Te", "8i", 0.2333, 0.2333, 0.3751]], "relaxed_in": "r²SCAN+rVV10", "starting_structure": "a calculated one from the Alexandria database"}, "ground_state": {"method": "r²SCAN+rVV10", "program": "dft", "energy_above_hull_meV_per_atom": 12, "magnetic_order": "none"}, "notes_on_the_results": {"notes": ["No value is given. It is a semimetal or a poor metal, with a plasma energy of 1.0 eV in PBEsol, whose few carriers depend too much on the functional and the mesh.", "The run for the linear response has 3.7 times as many states at the Fermi level as the ground state's, so its coupling could be that of another state. Relaxed again, its volume is 1.2% smaller. The run's numbers follow all the same. They may be far off.", "The DFT code relaxed the crystal again in PBEsol, where its volume is 1.2% smaller. Linear response gave its harmonic phonons and their coupling to the electrons, with spin–orbit coupling, on a mesh that stands for a supercell 12 Å wide. The electrons' smearing of 0.4 eV, with which the phonons were calculated, can hide a weak charge-density wave. For the sums over the Fermi surface, the phonons and their coupling were interpolated onto a much denser mesh.", "Coupling: λ = 0.09, with 0.07 states per eV per atom at PBEsol's Fermi level. The phonons that couple have a logarithmic mean of 6.9 meV and a root mean square of 11.5 meV, so λ⟨ω²⟩ = 12 meV². That product goes inversely as the mass of the atoms that move, so it weighs light atoms most, and compares the strength of scattering only between crystals of like masses. The highest phonon is 26.9 meV.", "Phonons under 6.0 meV give half of λ. By wavevector, the 13% of the zone that couples most strongly gives half. The three lowest of the 24 branches give 20%. By the atoms that move, Ag gives 0.02, Hg gives 0.01, Ge gives 0.01 and Te gives 0.04.", "Transition: the isotropic Eliashberg equations give none down to 0.1 K with an assumed repulsion of μ* = 0.13, or even 0.10.", "The coupling makes the electrons 1 + λ = 1.09 times as heavy, and with that their heat capacity over the temperature is γ = 1.52 mJ/(mol K²) per formula unit. The bands alone give a plasma energy of E = 1.0 eV and a Fermi speed of v = 0.41 × 10⁶ m/s, in the mean over directions. With no isotropic transition, no gap, penetration depth or coherence length is given.", "With an eighth of the points on the mesh for the Fermi surface, λ comes out 2% higher. The full mesh's density of states is within 3% of the converged one. The phonons' own mesh wasn't refined. The phonons were calculated directly at none of the wavevectors that would double the primitive cell, so an instability there could be missed."], "on_the_method": {"known_error": "In our tests on 11 heavy superconductors it gave 0.4 to 3.4 times the measured transition temperatures, and typically 0.8 times. Those runs had passed the checks that this one failed."}}, "run_times": {"this_property": ["PBEsol single point, 2 runs (8 atoms): 10 s (36 k-points) and 31 s (392 k-points) on 4 vCPUs (Intel Xeon).", "PBEsol relaxation (8 atoms, 147 k-points, 5 steps): 31 s on 4 vCPUs (Intel Xeon).", "PBEsol+SOC DFPT electron–phonon coupling with its ground state, Boltzmann resistivity and Eliashberg equations (8 atoms, 243 k-points, 9-point q-mesh, 4,608-point fine k- and q-mesh): 6.4 h on 60 vCPUs (Intel Xeon).", "Together these used 384 vCPU-hours."]}}